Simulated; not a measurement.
{"formula": "Nd3Ir4Ge13", "space_group": "Pm-3n", "property": "relaxed structure and formation energy", "method": {"name": "r²SCAN", "program": "our DFT code", "known_error": "On compounds of trivalent lanthanides with 4f in the core in our tests, it missed measured volumes by 1.5% and five formation enthalpies by 0.1 eV per atom on average. Its competing phases and elements may have used any of our builds. Put on one zero, their energies agreed within 0.13 meV per atom in nine of ten, but about one magnetic run in fifty ended in another state."}, "notes": ["A learned potential took the relaxation's first steps, and DFT finished it. No distortion of lower symmetry was looked for, except any that an order of spins or orbitals brings, so the crystal may be unstable against one.", "The values with spin–orbit coupling rest on a further run, with no atom moved. All the others leave it out. The coupling's change in the states at the Fermi level is from a coarse mesh of k-points, which in our tests left it up to 0.06 per eV per atom off.", "The hull is built from a list of measured and predicted phases of these elements, in the same method. Most of those were relaxed by a learned potential and then loosely by DFT, which in a few left the potential's cell as it was.", "The states at the Fermi level are averaged over about 0.1 eV.", "A label such as Ge1 counts that element's sites, in the structure's order.", "The formation energy is relative to double hcp Nd, fcc Ir and diamond Ge.", "Our list of phases has no other structure of this formula, so none was compared.", "Nd is calculated as trivalent, with its 4f electrons held in the core, so their moment and levels are left out. Its PAW file is pslibrary's, regenerated with an added f projector that was set by agreement with VASP.", "Holding 4f in the core leaves false steps in formation energy from one lanthanide to the next. The energy above the hull mostly cancels these steps. A frozen 4f shell overstates the lanthanides' contraction.", "Its values with spin–orbit coupling are our DFT code's without it, plus the changes that VASP finds in r²SCAN, since our DFT code can't add it with our PAW files that hold 4f electrons in the core."], "values": {"formation_energy_eV_per_atom": -0.505, "energy_above_hull_meV_per_atom": 77, "band_gap_eV": 0.0, "states_at_fermi_level_per_eV_per_atom": 0.37, "unenhanced_sommerfeld_coefficient_mJ_per_K2_per_mol_of_atoms": 0.87, "density_g_per_cm3": 9.49, "volume_Å3_per_atom": 18.77, "magnetic_order_without_4f_moments": "none", "formation_energy_with_spin_orbit_eV_per_atom": -0.499, "band_gap_with_spin_orbit_eV": 0.0, "states_at_fermi_level_with_spin_orbit_per_eV_per_atom": 0.36, "dimensions_of_bonding": 3, "is_polar": false, "nearest_neighbours_Å": {"Ir–Ge": 2.51, "Ge–Ge": 2.63, "Nd–Ge": 3.19}, "neighbours": {"Nd": "12 Ge (8 at 3.19 and 4 at 3.26 Å) and 4 Ir at 3.21 Å", "Ir": "6 Ge at 2.51 Å and 3 Nd at 3.21 Å", "Ge1": "12 Ge at 3.03 Å [distorted icosahedron]", "Ge2": "2 Ir at 2.51 Å, 4 Ge (1 at 2.63, 1 at 3.03 and 2 at 3.20 Å) and 3 Nd (2 at 3.19 and 1 at 3.26 Å)"}, "lowest_mixture_of_other_formulas": [{"formula": "Nd2Ir3Ge5", "space_group": "Ibam", "share_of_atoms": 0.5, "formation_energy_eV_per_atom": -0.812, "structure_is_from": "the Materials Project"}, {"formula": "NdIrGe3", "space_group": "I4mm", "share_of_atoms": 0.25, "formation_energy_eV_per_atom": -0.704, "structure_is_by_analogy": true}, {"formula": "Ge", "share_of_atoms": 0.25}], "energy_above_that_mixture_meV_per_atom": 77}, "structure": {"cell": {"a": 9.088}, "sites": [["Nd", "6c", 0.25, 0, 0.5], ["Ir", "8e", 0.25, 0.25, 0.25], ["Ge", "2a", 0, 0, 0], ["Ge", "24k", 0, 0.1446, 0.3008]], "relaxed_in": "r²SCAN", "before_relaxation": {"source": "a calculated one from the Materials Project", "space_group": "Pm-3n", "cell": {"a": 9.127}, "sites": [["Nd", "6c", 0.25, 0, 0.5], ["Ir", "8e", 0.25, 0.25, 0.25], ["Ge", "2a", 0, 0, 0], ["Ge", "24k", 0, 0.1463, 0.3057]]}}, "notes_on_the_results": {"notes": ["The relaxed crystal is itself among the listed phases, one from the Materials Project, and the Materials Project or the COD lists a sample in its space group.", "No lower state came from starting with parallel spins."]}, "run_times": {"relaxation_and_ground_state": ["The learned potential PET-OMat, first guess at the structure, which DFT may not use (40 atoms): 10 s on 4 vCPUs (AMD EPYC).", "Our DFT code, r²SCAN single point, 3 runs (40 atoms, spin-polarised): from 13 s (3×3×3 k-mesh) to 26 s (54 k-points, light settings) on 16 vCPUs (Intel Xeon), summing to 61 s.", "Our DFT code, r²SCAN single point (40 atoms, 54 k-points, light settings): 29 s on 4 vCPUs (Intel Xeon).", "Our DFT code, r²SCAN relaxation, 2 runs (40 atoms, 5 steps): 33 s (54 k-points) and 51 s (128 k-points) on 16 vCPUs (Intel Xeon).", "Our DFT code, r²SCAN single point with band energies, 2 runs (40 atoms, 54 k-points, bands at 28 k-points): 46 to 60 s each on 16 vCPUs (Intel Xeon)."]}}